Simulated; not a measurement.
{"formula": "Y2Au3Ga4Al", "space_group": "P-4m2", "property": "Mössbauer parameters", "of": {"nucleus": "197Au"}, "method": {"name": "r²SCAN", "program": "dft", "known_error": "Those of linear gold(I) were 11 to 38% too small, and those of square-planar gold(III) up to 1.9 mm/s off, most of all where the measured one is near zero."}, "notes": ["Spin–orbit coupling is left out, which can move the gradients at and beside Au. In our tests it moved some heavy elements' by next to nothing, and Bi's in Bi₂Se₃ by over half.", "The line was fitted to shifts from −1.47 to +2.45 mm/s, so one outside that range may be further off."], "caution": "Some of these results are doubtful; see the notes after them.", "values": {"sites": {"Au1": {"isomer_shift_mm_per_s": null, "quadrupole_splitting_mm_per_s": -0.94, "Vzz_1e21_V_per_m2": -8.82, "asymmetry": 0, "Vzz_axis": "along c"}, "Au2": {"isomer_shift_mm_per_s": null, "quadrupole_splitting_mm_per_s": -1.03, "Vzz_1e21_V_per_m2": -9.71, "asymmetry": 0.03, "Vzz_axis": "along c (towards a neighbouring Ga)"}}}, "structure": {"cell": {"a": 4.109, "c": 11.366}, "sites": [["Y", "2g", 0, 0.5, 0.2434], ["Au", "1a", 0, 0, 0], ["Au", "2g", 0, 0.5, 0.6417], ["Ga", "1c", 0.5, 0.5, 0.5], ["Ga", "1d", 0, 0, 0.5], ["Ga", "2g", 0, 0.5, 0.8589], ["Al", "1b", 0.5, 0.5, 0]], "relaxed_in": "r²SCAN", "starting_structure": "a calculated one from the Alexandria database"}, "ground_state": {"method": "r²SCAN", "program": "dft", "energy_above_hull_meV_per_atom": 10, "magnetic_order": "none"}, "notes_on_the_results": {"notes": ["The parameters are for atoms at rest. Velocities are for the γ ray of 77.3 keV. The splitting has the sign of eQVzz, for the ground level's tabulated quadrupole moment Q of +547 mb (Stone, IAEA, INDC(NDS)-0833, 2021). A site's number counts its element's sites in the structure's order.", "At Au1 the isomer shift comes out as +2.97 mm/s.", "At Au2 the isomer shift comes out as +4.32 mm/s.", "At Au2, a coarser mesh of k-points changes the quadrupole splitting by 0.06 mm/s.", "By Löwdin's projections in the DFT code, Au1's d orbitals hold 9.54 electrons, and dxy + dx²−y² − (dxz + dyz)/2 − dz² is +0.02, with z along the axis of Vzz; Au2's d orbitals hold 9.53 electrons, and dxy + dx²−y² − (dxz + dyz)/2 − dz² is +0.02, with z along the axis of Vzz. These counts move charge from anions to cations, so they compare only between sites with like neighbours, and to about 0.03 electron. A positive imbalance makes Vzz more positive, but uneven p orbitals, which aren't counted, often outweigh it.", "The isomer shift is against a source in Pt, from the density at the nucleus by a straight line that is fitted to the measured shifts of 12 sites. It misses those by nearly a fifth of their range, so the shift isn't given as a value."]}, "run_times": {"this_property": ["r²SCAN single point with electric field gradients (10 atoms, 1,960 k-points): 67 s on 4 vCPUs (Intel Xeon).", "r²SCAN single point with electric field gradients on a coarser k-mesh as a check (10 atoms, 968 k-points): 38 s on 4 vCPUs (Intel Xeon).", "r²SCAN single point (10 atoms, 432 k-points): 36 s on 4 vCPUs (AMD EPYC).", "Together these used 9.4 vCPU-minutes."]}}